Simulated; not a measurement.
{"title": "Diffusion of Rh through W₂C, by W vacancies", "series": ["Guests in W₂C, on the W site", "Rh in conducting carbides, on a metal's site"], "method": "Plane-wave PAW DFT in our DFT code, in a neutral periodic cell of the ideal crystal, of fixed size, at 0 K, with no zero-point energy or spin–orbit coupling. The learned potential PET-OMat-S 1.0 proposed starting structures, and gives none of the values. r²SCAN relaxed them with quicker settings: a 2×2×2 k-mesh, a smearing of 0.2 eV, coarser grids, larger cores for a host's late metals, and plane waves that fade out around 390 eV. r²SCAN's energies are single points at those structures, on a 6×6×6 mesh (interpolated from a coarser one) with that cutoff at 450 eV and a search for lower electronic and magnetic states, and are extrapolated from a smearing of 0.1 eV to none. PBEsol, RPBE and optB86b-vdW gave single points on the coarse mesh, with spin only where r²SCAN has moments and with those structures stretched to each one's own lattice, and take r²SCAN's correction for the mesh.", "search": "The potential found 23 forms and tried 84 paths between them. r²SCAN then made 19 relaxations, screened the saddles that could matter by single points, and made 20 climbing-image elastic bands, from bent starts. No saddle's vibrations were calculated. The search allows one vacancy, within 5.3 Å of the guest, and at most one host atom on a wrong site, so it leaves out clusters of vacancies. This is diffusion through the perfect lattice, while in a real film grain boundaries are often much faster.", "definitions": "The migration barrier is the highest saddle of the lowest path found on which the guest can travel without end, over the defect's lowest form. The pair has to travel as a whole, so the vacancy must also get round the guest, or leave it and come back. A binding energy is positive where the two attract. The activation energies are the highest saddle over the lone guest on its site, with and without the cost of making the vacancy, and hold at low temperature while few guests are paired. But where a vacancy costs less than the binding energy, most guests on these sites are paired in equilibrium, so the one with equilibrium vacancies counts from the pair, and equals the migration barrier. Clusters aren't allowed for. A guest that prefers another sort of site has to pay that difference too. A removed host atom goes to a reservoir at either of two limits. Each is where the host meets that pure element (body-centred cubic W; diamond) or, if that comes first, where the other element's vacancies cost nothing. Each method has its own limits, which are named as in r²SCAN. These are outer bounds, which ignore antisites, the host's other compounds and any that the guest would form. A relaxation volume is by how much the defect would swell the crystal at a fixed shape (which the bulk modulus also assumes), and directions are on the conventional cell's three axes.", "known_errors": "Against measurements, the main method's activation energies with equilibrium vacancies, taken at a pure element's chemical potential or midway between the two and not at these records' narrower limits, were 51% off on average (2.25 eV, and at worst 101% too high, for Mo in MoSi₂) for 10 cases in TiC, ZrC, NbC, NiAl, MoSi₂, TiSi₂, CoSi₂ and TiN, and 9 were too high. That misses our mark for the values. The other functionals erred alike. The cell's size and the search's limits explain a part. The rest, which wasn't tested, is probably that real samples are off stoichiometry, and diffuse by clusters of defects or along boundaries. So diffusion in a real film may be many decades faster. The barrier wasn't checked apart from the other terms. In tests, a final mesh 1.6 times as dense moved 9 barriers by 0.01 eV on average (0.4% of their size, and 0.03 eV at most), and 21 vacancies' formation energies by 0.03 eV on average (1.4% of their size, and 0.13 eV at most). Cells of twice the size moved 14 barriers by 0.09 eV on average (3.0% of their size, and 0.39 eV at most), and 12 vacancies' formation energies by 0.07 eV on average (2.3% of their size, and 0.29 eV at most). VASP in our DFT code's place moved 7 barriers by 0.01 eV on average (0.3% of their size, and 0.02 eV at most), and 4 vacancies' formation energies by 0.01 eV on average (0.3% of their size, and 0.02 eV at most). The search can miss a lower path or form. Of 53 routes that a test searched again, twice as hard and with other potentials, 4 ended with a saddle or a resting form over 0.1 eV lower, and 2 with one that much higher, by up to 23% of the barrier. Binding energies are less sure in proportion. The denser mesh moved 7 of them by 0.03 eV on average (9% of their size, and 0.06 eV at most), and the larger cells moved 10 by 0.04 eV (10%, and 0.14 eV at most).", "host": {"name": "W₂C", "structure": "ε-Fe₂N type, a hexagonal metal with half its octahedral holes filled", "space_group": "P-31m (162)", "r²SCAN lattice constants, Å": [5.226, 5.226, 4.745], "r²SCAN bulk modulus, GPa": 352, "supercell": "108 sites, at least 11.48 Å from their images", "formation energy, eV per atom": {"r²SCAN": -0.03, "PBEsol": -0.08, "RPBE": -0.05, "optB86b-vdW": -0.07}, "r²SCAN mean Bader charges, e": {"W": 0.89, "C": -1.78}, "r²SCAN chemical potentials, in eV from the pure elements'": {"W-rich": {"W": 0.0, "C": -0.08}, "C-rich": {"W": -0.04, "C": 0.0}}}, "values": {"migration barrier, eV": {"r²SCAN": 3.06, "PBEsol": 3.03, "RPBE": 2.99, "optB86b-vdW": 2.92}, "vacancy's formation energy, eV": {"against pure W": {"r²SCAN": 1.42, "PBEsol": 1.89, "RPBE": 1.39, "optB86b-vdW": 1.72}, "W-rich": {"r²SCAN": 1.42, "PBEsol": 1.87, "RPBE": 1.37, "optB86b-vdW": 1.7}, "C-rich": {"r²SCAN": 1.38, "PBEsol": 1.76, "RPBE": 1.31, "optB86b-vdW": 1.62}}, "activation energy with equilibrium vacancies, eV": {"W-rich": {"r²SCAN": 4.08, "PBEsol": 4.51, "RPBE": 4.0, "optB86b-vdW": 4.27}, "C-rich": {"r²SCAN": 4.04, "PBEsol": 4.41, "RPBE": 3.95, "optB86b-vdW": 4.19}}, "binding energy of the lowest pair, eV": {"r²SCAN": 0.4, "PBEsol": 0.39, "RPBE": 0.36, "optB86b-vdW": 0.35}, "activation energy at a fixed concentration of vacancies, eV": {"r²SCAN": 2.66, "PBEsol": 2.65, "RPBE": 2.63, "optB86b-vdW": 2.57}, "r²SCAN binding energy of a pair 5.23 Å apart, partly with the quicker settings, eV": 0.0, "the path's highest hop that moves the guest": {"in which": "the guest moves 3.04 Å", "its top over the lowest pair, eV": {"r²SCAN": 1.89, "PBEsol": 1.98, "RPBE": 1.88, "optB86b-vdW": 1.88}}, "directions": "That barrier is for travel along [0 0 1] or any equivalent. A vacancy that goes further than 5.3 Å from the guest wasn't tried, and might open more directions at that barrier.", "migration barrier in all three dimensions (an upper bound), eV": {"r²SCAN": 3.32, "PBEsol": 3.37, "RPBE": 3.24, "optB86b-vdW": 3.21}, "agreement": "r²SCAN, PBEsol, RPBE and optB86b-vdW put the migration barrier from 2.92 to 3.06 eV, a spread of 5% of r²SCAN's value."}, "rates": {"about": "Each is log₁₀ of a rate in s⁻¹, as ν exp(−E/kT) with that functional's energy. ν is 2.7 THz, the frequency in a sine-shaped well of the limiting hop's r²SCAN height, length and mass. That leaves out the entropy and the number of equivalent hops, which can add two or more decades, and an error of 0.1 eV is 0.75 decades at 400 °C.", "one pair's passages over the highest saddle": {"100 °C": {"r²SCAN": -28.9, "PBEsol": -28.5, "RPBE": -28.0, "optB86b-vdW": -27.0}, "400 °C": {"r²SCAN": -10.5, "PBEsol": -10.3, "RPBE": -10.0, "optB86b-vdW": -9.4}, "800 °C": {"r²SCAN": -1.9, "PBEsol": -1.8, "RPBE": -1.6, "optB86b-vdW": -1.3}}}, "the lowest form, in r²SCAN": {"form": "The guest is on a site of W, 0.17 Å from its centre. Empty site: W (3.1 Å from the guest).", "guest's nearest atoms' distances, Å": {"C": [2.04, 2.12, 2.12]}, "guest's Bader charge, e": -0.08, "guest's Bader volume, Å³": 16.0, "guest's moment, μB": 0.0, "relaxation volume, Å³": -4.8, "atoms around the guest (x y z from it, Å)": "C -0.77 -1.34 1.33; C 1.81 0.12 -1.09; C -0.80 1.63 -1.09; W 0.05 -2.87 0.12; W -2.51 -1.39 0.12; W -1.70 0.19 -2.35; W 1.02 -1.38 -2.35; W 0.94 1.63 -2.26; W 0.97 -1.36 2.46; W 2.65 -1.35 0.11; W -1.66 0.16 2.46; W -2.49 1.62 0.11; W 2.66 1.66 0.10; W 0.11 3.13 0.10"}, "the highest saddle, in r²SCAN": {"on a hop in which": "an atom of W moves 3.03 Å", "that atom's nearest atoms' distances, Å": {"C": [2.05, 2.08, 2.34], "W": [2.65], "Rh": [2.66]}, "guest's nearest atoms' distances, Å": {"C": [2.13, 2.16, 2.24], "W": [2.66, 2.76]}, "guest's Bader charge, e": -0.25, "guest's Bader volume, Å³": 14.7, "guest's moment, μB": 0.0, "relaxation volume, Å³": -4.0, "atoms around the guest (x y z from it, Å)": "C 1.57 -0.14 -1.43; C -1.16 -1.65 0.77; C -1.13 1.29 -1.44; W -2.12 -1.26 -1.00; W 0.57 -1.66 2.13; W 0.71 1.50 2.22; W 2.42 1.39 -0.24; W 2.37 -1.62 -0.20; W -0.28 2.85 -0.21; W -2.02 -0.22 2.03; W 0.64 1.40 -2.55; W 0.59 -1.58 -2.57; W -2.89 1.43 -0.35; W -0.18 -3.27 -0.14; C 1.51 2.90 0.91"}, "path": {"about": "Energies here are r²SCAN's with the quicker settings, over form A, which is the lowest with the final ones. These hops can be repeated without end, and each round advances the guest by 4.75 Å along [0 0 1] on average.", "forms": {"A": {"energy, eV": 0.0, "form": "The guest is on a site of W, 0.17 Å from its centre. Empty site: W (3.1 Å from the guest)."}, "B": {"energy, eV": 0.06, "form": "The guest is on a site of W, 0.13 Å from its centre. Empty site: W (4.1 Å from the guest)."}, "C": {"energy, eV": 0.44, "form": "The guest is on a site of W, 0.07 Å from its centre. Empty site: W (3.0 Å from the guest)."}, "D": {"energy, eV": 0.47, "form": "The guest is on a site of W, 0.14 Å from its centre. Empty site: W (3.0 Å from the guest)."}, "E": {"energy, eV": 0.45, "form": "The guest is on a site of W, 0.14 Å from its centre. Empty site: W (2.8 Å from the guest)."}}, "hops": [{"from": "B", "to": "C", "in which": "an atom of W moves 2.79 Å", "top, eV": 2.25}, {"from": "C", "to": "D", "in which": "an atom of W moves 3.03 Å", "top, eV": 3.03}, {"from": "D", "to": "D", "in which": "the guest moves 3.04 Å", "top, eV": 1.9}, {"from": "D", "to": "C", "in which": "an atom of W moves 3.03 Å", "top, eV": 3.03}, {"from": "C", "to": "E", "in which": "an atom of W moves 2.79 Å", "top, eV": 2.41}, {"from": "E", "to": "E", "in which": "the guest moves 2.66 Å", "top, eV": 1.12}, {"from": "E", "to": "C", "in which": "an atom of W moves 2.79 Å", "top, eV": 2.41}, {"from": "C", "to": "B", "in which": "an atom of W moves 2.79 Å", "top, eV": 2.25}]}, "run_times": ["r²SCAN relaxation of the perfect supercell, in our DFT code (108 atoms): 67 s on 16 vCPUs (AMD EPYC).", "r²SCAN single points at the full cutoff, on the fine mesh with a search for lower electronic states, and on the coarse mesh, in our DFT code, 2 runs (107 to 108 atoms): 309 to 324 s each on 32 vCPUs (AMD EPYC).", "single points in PBEsol, RPBE, optB86b-vdW, in our DFT code, 2 runs (107 to 108 atoms): 104 to 134 s each on 8 vCPUs (AMD EPYC).", "relaxations of a reference crystal or molecule in each functional, in our DFT code, 8 runs (1 to 9 atoms): 5 to 50 s each on 8 vCPUs (AMD EPYC).", "a search for forms and paths with the learned potential PET-OMat-S 1.0, which only proposes structures (107 atoms): 579 s on 8 vCPUs (AMD EPYC).", "a stretch of the search for the lowest path, which is many r²SCAN relaxations and elastic bands, in our DFT code (107 atoms): 441 s on one H100.", "r²SCAN single points at the full cutoff, on the fine mesh with a search for lower electronic states, and on the coarse mesh, in our DFT code, 6 runs (107 to 108 atoms): 32 to 40 s each on one H100.", "single points in PBEsol, RPBE, optB86b-vdW, in our DFT code, 2 runs (107 to 108 atoms): 10 to 27 s each on one H100.", "a search for single sites' forms with the learned potential PET-OMat-S 1.0, which only proposes structures, 2 runs (107 to 108 atoms): 64 to 412 s each on 4 vCPUs (AMD EPYC).", "r²SCAN relaxations of one site, in our DFT code, 2 runs (107 to 108 atoms): 228 to 577 s each on 8 vCPUs (AMD EPYC, AMD EPYC 9755)."]}